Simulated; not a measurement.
{"material": "A free film of anatase (I4₁/amd) TiO2 with (100) faces, 8 layers of cations thick, at +2% biaxial strain, bare", "series": ["A free film of anatase (I4₁/amd) TiO2 with (100) faces, 8 layers of cations thick, bare. What changes is the strain."], "method": "Plane-wave PAW DFT in VASP 6.6.1, with static nuclei and a 600 eV cutoff, on a neutral periodic film of Ti16O32 with 14 Å of vacuum and a dipole correction. It was cut from the crystal's r²SCAN+rVV10 structure (indexed on a cell of 3.775, 3.775 and 9.530 Å at 90.0°, 90.0° and 90.0°), with a face of 3.850 × 9.720 Å at 90.0°. Energies are on a 3×1 k-mesh that is shifted off Γ. Levels are on a 4×2 one with Γ, which can miss a band's edge, and so are HSE06's energies, as differences from r²SCAN+rVV10's. One-shot HSE06 is HSE06's energy and levels on r²SCAN+rVV10's orbitals, without self-consistency. There is no vibrational energy, substrate or electrode. The learned potential PET-MAD, with an electrostatic term of ours, relaxed 213 arrangements of a face on 1 cut between the layers of cations, with the inside held, and then 10 whole films. With its steps, r²SCAN+rVV10 relaxed 1 structure. No larger cell was searched, and no other phase unless the film fell into it. Every atom was free, with no symmetry. The other functionals' values are single points on that structure and on its crystal's. By our own marks, a film keeps its phase if at most a twentieth of its middle layers' bonds break, as few are new, and as vectors they lie within 0.35 Å of the crystal's on average. A bond that moves by over 1.2 Å counts as broken.", "known_errors": ["r²SCAN+rVV10's bare surface energies, as means over Wulff shapes, against 17 measured on oxides, nearly all by calorimetry on powders: 28% off on average (our mark is 25%), and 7 are too large in size; the changes between them are 79% off (mark 50%), and 37 of 49 go the right way. This missed our marks. The measurements disagree too: monoclinic ZrO2 has 3.45 J/m² by its heat of solution (Radha et al., 2009), and 1.93 by that of adsorbing water (Drazin and Castro, 2015).", "r²SCAN+rVV10's shifts of the outer atoms, against 18 from diffraction on TiO2, Al2O3, MgO and ZnO: 64% off on average (our mark is 40%), and 12 are too large in size; 16 of 18 have the right sign. This missed our marks.", "The crystals' ionisation energies in HSE06, one-shot or self-consistent, against 9 from photoemission on oxides and GaN: 7% off on average (our mark is 10%), and 3 are too large in size; the changes between them are 71% off (mark 50%), and 24 of 27 go the right way. This missed our marks.", "A search with twice the effort, from another seed, found a lower form, by over 0.02 J/m², in 0 of 40 bare films that keep their phase. The largest gain was 0.00 J/m², or 0% of their mean surface energy.", "The records give the forms so found, but a film with no such start may have missed as much.", "In PBEsol, Quantum ESPRESSO's energies for each area differ from VASP's by 1.1% on average, in 82 of our bare films.", "On average over the 83 of our bare TiO2 films that had both, one-shot HSE06 differs from self-consistent HSE06 by 1.2% in the energy for each area, -0.04 eV (-0.4%) in the ionisation energy and +0.40 eV (+10.1%) in the gap.", "All these functionals put the anatase, brookite and α-PbO₂-type crystals under rutile, but calorimetry has the first two 27 and 7 meV per cation over it (Ranade et al., 2002), so comparisons of TiO2's phases are biased against rutile."], "thickness_at_the_crystal's_density_nm": 1.48, "r²SCAN+rVV10_phase": "Of the 60 bonds that its middle has as cut, it has broken 0, and it has made 0 new. As vectors they lie 0.09 Å from the crystal's. The coordination there is 5.9. So it keeps its phase.", "energies": {"about": "The film's energy over that of its crystal under the same strain, for the area of its two faces, so it's their mean.", "surface_energy_J_per_m2": {"r²SCAN+rVV10": 1.0, "r²SCAN": 0.821, "PBEsol": 0.733, "LDA": 0.942, "one-shot HSE06": 0.727, "spread_as_percent_of_the_main_value": 27}, "the_compound's_usual_phase": "rutile (P4₂/mnm)", "the_film's_energy_over_that_phase's_crystal_meV_per_cation": {"r²SCAN+rVV10": 312.5, "r²SCAN": 215.3, "PBEsol": 173.3, "LDA": 283.0, "one-shot HSE06": 146.9}, "its_own_crystal's_part_of_that_meV_per_cation": {"r²SCAN+rVV10": 20.5, "r²SCAN": -24.3, "PBEsol": -40.8, "LDA": 8.0, "one-shot HSE06": -65.3}}, "r²SCAN+rVV10_stress": {"about": "The film's stress beyond its crystal's, as the mean of its two faces. It's positive where a face would shrink, and x is along the cell's first axis.", "surface_stress_N_per_m": {"xx": 2.31, "yy": 1.15, "xy": 0.0}, "the_crystal's_own_GPa": {"xx": 6.85, "yy": 4.2, "xy": 0.0}}, "levels_eV": {"the_top's_vacuum_over_the_bottom's": {"r²SCAN+rVV10": 0.0, "r²SCAN": 0.0, "PBEsol": 0.0, "LDA": 0.0}, "about_the_edges": "Against the vacuum beside each face. The film's own edges are its last filled and first empty levels, wherever in the film they lie. The crystal's edges are those of the bulk, placed by the mean potential at the middle layers' cations, so they leave out surface states and confinement.", "the_film's_own_edges": {"r²SCAN+rVV10": {"top": {"ionisation_energy": 7.39, "electron_affinity": 4.75}, "bottom": {"ionisation_energy": 7.4, "electron_affinity": 4.75}, "gap": 2.64}, "one-shot HSE06": {"top": {"ionisation_energy": 8.09, "electron_affinity": 3.92}, "bottom": {"ionisation_energy": 8.09, "electron_affinity": 3.92}, "gap": 4.17}}, "the_crystal's_edges": {"r²SCAN+rVV10": {"top": {"ionisation_energy": 7.46, "electron_affinity": 4.84}, "bottom": {"ionisation_energy": 7.46, "electron_affinity": 4.84}, "gap": 2.62}, "one-shot HSE06": {"top": {"ionisation_energy": 8.15, "electron_affinity": 4.02}, "bottom": {"ionisation_energy": 8.15, "electron_affinity": 4.02}, "gap": 4.13}}}, "r²SCAN+rVV10_structure": {"about": "Coordinations are Hoppe's effective ones, with their weighted bond lengths. An anion's charge is Bader's, with its hydrogens'. A face's anions are those down to 1.2 Å under its outer layer of cations.", "space_group_within_0.05_A": "Pmna", "its_cut_leaves_two_like_faces": true, "the_crystal": {"coordination": 5.9, "bond_A": 1.954, "bader_charge_e": 2.37, "anions": ["4 O on 3 cations at 1.96 Å, -1.18 e"]}, "layers_of_cations_from_the_top": {"coordination": [4.5, 5.5, 5.9, 5.9, 5.9, 5.9, 5.5, 4.5], "bond_A": [1.889, 1.962, 1.944, 1.957, 1.957, 1.944, 1.962, 1.889], "bader_charge_e": [2.28, 2.33, 2.36, 2.36, 2.36, 2.36, 2.33, 2.28]}, "spacings_between_them_A": [1.552, 2.123, 1.662, 2.04, 1.662, 2.123, 1.553], "their_changes_from_the_crystal's_percent": [-16.4, 14.4, -10.5, 9.9, -10.5, 14.4, -16.4], "each_face's_anions_and_any_foreign_ones_inside": {"top": ["2 O on 2 cations at 1.84 Å, -1.03 e", "2 O on 3 cations at 2.01 Å, -1.25 e"], "bottom": ["2 O on 2 cations at 1.84 Å, -1.03 e", "2 O on 3 cations at 2.01 Å, -1.25 e"]}, "cell_A": [[3.85, 0.0, 0.0], [0.0, 9.72, 0.0], [0.0, 0.0, 27.3]], "fractional_positions": {"O": "0.5006 0.7088 0.7442; 0.0007 0.5410 0.7441; 0.0006 0.9378 0.7393; 0.5005 0.3120 0.7393; 0.5005 0.0454 0.6739; 0.0005 0.2044 0.6739; 0.0005 0.7802 0.6689; 0.5006 0.4695 0.6689; 0.0003 0.9523 0.6037; 0.5003 0.2974 0.6037; 0.5003 0.7059 0.5995; 0.0003 0.5438 0.5995; 0.5002 0.0448 0.5360; 0.0002 0.2049 0.5360; 0.0002 0.7933 0.5327; 0.5002 0.4564 0.5327; 0.0001 0.9564 0.4673; 0.5001 0.2933 0.4673; 0.5001 0.7049 0.4640; 0.0001 0.5447 0.4640; 0.5000 0.0438 0.4005; 0.0000 0.2059 0.4005; 0.0000 0.7974 0.3963; 0.5000 0.4523 0.3962; 0.9999 0.9695 0.3311; 0.4999 0.2802 0.3310; 0.4999 0.7044 0.3261; 0.9999 0.5454 0.3261; 0.9998 0.8120 0.2607; 0.4998 0.4378 0.2607; 0.4998 0.0409 0.2559; 0.9998 0.2088 0.2558", "Ti": "0.0006 0.7499 0.7329; 0.5007 0.4999 0.7329; 0.0005 0.0017 0.6760; 0.5005 0.2480 0.6760; 0.0002 0.7450 0.5982; 0.5002 0.5046 0.5982; 0.0003 0.0034 0.5374; 0.5003 0.2463 0.5373; 0.0001 0.7463 0.4626; 0.5001 0.5034 0.4626; 0.0000 0.0046 0.4018; 0.5001 0.2450 0.4017; 0.9999 0.7480 0.3240; 0.4999 0.5017 0.3240; 0.9999 0.9998 0.2671; 0.4998 0.2499 0.2671"}}, "run_times": ["a crystal's r²SCAN+rVV10 relaxation in VASP, with steps from PET-MAD, 3 runs (6 atoms): 218 to 658 s each on 8 vCPUs (AMD EPYC, Intel Xeon).", "a search of the faces with the learned potential PET-MAD, 2 runs (48 atoms): 136 to 244 s each on 16 vCPUs (AMD EPYC).", "a film's r²SCAN+rVV10 relaxation in VASP, with steps from PET-MAD (48 atoms): 1,102 s on 16 vCPUs (AMD EPYC).", "a film's single points in VASP, in r²SCAN+rVV10, r²SCAN, PBEsol and the LDA, with Bader's charges by critic2 (48 atoms): 2,155 s on 16 vCPUs (AMD EPYC).", "a film's one-shot HSE06 single point in VASP, after one in r²SCAN+rVV10 (48 atoms): 1,869 s on 16 vCPUs (AMD EPYC).", "a crystal's single points in VASP, in r²SCAN+rVV10, r²SCAN, PBEsol and the LDA, with Bader's charges by critic2, 4 runs (6 atoms): 139 to 302 s each on 8 vCPUs (AMD EPYC).", "a crystal's one-shot HSE06 single point in VASP, after one in r²SCAN+rVV10, 4 runs (6 atoms): 133 to 469 s each on 8 vCPUs (AMD EPYC)."]}